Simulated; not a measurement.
{"formula": "Zn2V2O7", "space_group": "C2/m", "property": "infrared spectrum", "method": {"name": "r²SCAN, from the harmonic vibrations at Γ and the Born charges", "program": "dft", "known_error": "In our tests of r²SCAN on 200 measured infrared and Raman lines of 41 crystals, half of the frequencies were within 1.6% and nine in ten within 7%, soft ones worst, but no intensity was compared with a measurement."}, "notes": ["By symmetry, the optical modes are 8Ag + 7Bg, seen in Raman spectra alone; and 6Au + 9Bu, seen in infrared spectra alone.", "The lines are at their harmonic, transverse frequencies. Stability away from Γ wasn't calculated. Only some are described one by one, mostly the strongest. Intensities are areas, averaged over directions and for a mole of the formula as it's written. A relative one has the largest as 100. Brackets give the direction of the field that is absorbed. Only the main shares of the kinetic energy are given. A line with no motion named may still stretch bonds.", "The remaining notes are on the crystal's structure and ground state.", "In our tests on thirteen oxides of pentavalent V, the gap in r²SCAN was from 13% narrower than the measured one to 30% wider, and more often wider."], "caution": "Some of these results are doubtful; see the notes after them.", "structure": {"cell": {"a": 6.577, "b": 8.435, "c": 4.98, "beta": 105.4}, "sites": [["Zn", "4g", 0, 0.3146, 0], ["V", "4i", 0.2352, 0, 0.4004], ["O", "2c", 0, 0, 0.5], ["O", "4i", 0.4223, 0, 0.7234], ["O", "8j", 0.2223, 0.1672, 0.2091]], "relaxed_in": "r²SCAN", "starting_structure": "a calculated one from the Materials Project"}, "values": {"infrared_active_lines": 15, "strongest_line_cm-1": 627, "its_intensity_km_per_mol": 3364, "total_intensity_km_per_mol": 13906, "highest_polar_longitudinal_frequency_cm-1": 1010, "lines": [{"frequency_cm-1": 40, "symmetry": "Au (∥ b)", "relative_intensity": 2, "raman_active": false, "kinetic_energy": "O 85%", "motion": "bends V₂O₇ groups"}, {"frequency_cm-1": 98, "symmetry": "Bu (⊥ b)", "relative_intensity": 38, "raman_active": false, "kinetic_energy": "O 64%, Zn 35%", "motion": "stretches Zn–O"}, {"frequency_cm-1": 185, "symmetry": "Bu (⊥ b)", "relative_intensity": 9, "raman_active": false, "kinetic_energy": "O 44%, Zn 32%, V 23%"}, {"frequency_cm-1": 287, "symmetry": "Bu (⊥ b)", "relative_intensity": 10, "raman_active": false, "kinetic_energy": "O 81%, Zn 18%", "motion": "bends V₂O₇ groups"}, {"frequency_cm-1": 319, "symmetry": "Bu (⊥ b)", "relative_intensity": 12, "raman_active": false, "kinetic_energy": "O 66%, V 24%", "motion": "bends V₂O₇ groups"}, {"frequency_cm-1": 390, "symmetry": "Bu (⊥ b)", "relative_intensity": 9, "raman_active": false, "kinetic_energy": "O 90%", "motion": "bends V₂O₇ groups"}, {"frequency_cm-1": 627, "symmetry": "Bu (⊥ b)", "relative_intensity": 100, "raman_active": false, "kinetic_energy": "O 87%", "motion": "stretches V–O"}, {"frequency_cm-1": 780, "symmetry": "Bu (⊥ b)", "relative_intensity": 98, "raman_active": false, "kinetic_energy": "O 62%, V 37%", "motion": "stretches V–O antisymmetrically"}, {"frequency_cm-1": 799, "symmetry": "Au (∥ b)", "relative_intensity": 92, "raman_active": false, "kinetic_energy": "O 66%, V 34%", "motion": "stretches V–O antisymmetrically"}, {"frequency_cm-1": 924, "symmetry": "Bu (⊥ b)", "relative_intensity": 27, "raman_active": false, "kinetic_energy": "O 99%", "motion": "stretches V–O"}], "all_absorbing_lines_cm-1": [40, 42, 98, 178, 185, 287, 296, 319, 345, 390, 485, 627, 780, 799, 924], "their_relative_intensities": [2, 3, 38, 3, 9, 10, 6, 12, 1, 9, 3, 100, 98, 92, 27]}, "ground_state": {"method": "r²SCAN", "program": "dft", "energy_above_hull_meV_per_atom": 23, "magnetic_order": "none"}, "notes_on_the_results": {"notes": ["The second strongest line, at 780 cm⁻¹, is 98% as strong as the strongest, so a small error could make them change places.", "The Born charges, as means over directions and each element's atoms, are 2.75 for Zn, 4.98 for V and −2.21 for O.", "The remaining notes are on the crystal's structure and ground state.", "The crystal lies 23 meV per atom above another structure of this formula, one from the Materials Project in space group C2/c."]}, "run_times": {"this_property": ["r²SCAN DFPT Γ-point phonons, permittivity and Born charges with their ground state (11 atoms, 128 k-points, 128-point k-mesh for the field's response in a reduced basis): 7.9 min on 16 vCPUs (Intel Xeon)."]}}